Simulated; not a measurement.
{"material": "Pnma Co₂Si(100) on Fd-3m Si(111)", "family": "metals on semiconductors and insulators", "design": {"substrate": "Si", "film": "Co2Si", "fit": 1}, "method": "One abrupt interface between two stoichiometric slabs in vacuum, at 0 K, with the film strained to the substrate. Indices are on the axes of each space group's standard setting. Each crystal was relaxed beforehand in r²SCAN+rVV10 in VASP. The learned potential PET-MAD ranked its faces and endings, and with D3 chose the arrangement, and but for magnetic metals and some other magnets set the film's thinning and inner displacements and each slab's far face, which DFT holds as they are. r²SCAN+rVV10 in our DFT code (PAW, 480 eV, dipole correction) relaxed up to 6 Å on each side of the interface, and the same atoms of each slab alone, for up to three pairs of endings. The values are those of the pair with the highest work of separation less the cost of its two cuts, which is the potential's less what the bare slabs gain in DFT. Band edges are those of the unstrained bulk crystals in HSE06, plus any spin–orbit shift from r²SCAN in VASP, lined up by the atoms' potentials in each slab's middle, and followed to the interface along any field there.", "check_against_measurements": {"summary": "The barriers were compared with published measurements on 249 pairs, whatever face was measured and with a pair's two barriers related by its measured gap, and were 0.45 eV off for electrons and 0.53 for holes (root mean square), with the largest misses on wide gaps. Their differences between two substrates under one metal beat predicting none, though for electrons only narrowly without the gaps of over 5 eV, but those between two metals on one substrate didn't: they were 0.44 eV off against 0.38, though 70% of those measured at 0.2 eV or more had the right sign. The works were compared with those of 62 pairs, mostly from liquid drops on ceramics or glass and then raised by 28% (the median by which the solid metals' calculated surface energies exceed their liquids' measured surface tensions), and were 0.76 J/m² too high on average, most of all on nitrides, SiC and diamond, and their differences were worse than predicting none (1.04 against 0.54 J/m²). The dipole is unchecked. Where two metals' barriers were calculated to differ by 0.65 eV or more, the measured difference was typically a third of that, so a ranking of metals is the calculation's, and may not hold in real contacts. The 25 electron barriers that were calculated at 0.6 eV or less, with 1.5 eV or more for holes, were 0.5 eV too low on average. About a fifth of the library was added after this comparison: most of its magnets, ordered alloys and semimetals, every crystal of over 24 atoms, and those with Pr, Nd or a noble gas. Eleven electron barriers with those metals, seven of them Cr's, were then 0.77 eV off, or 0.43 without Cr on BN, which was 2.2 eV too low. Three more were stopped unfinished.", "properties": {"electron barrier": {"bar": "missed, with an error in a change of substrate of 0.63 eV, against a bar of 0.40 and 1.31 for predicting no change", "least_change_taken_as_resolved": "0.65 eV"}, "hole barrier": {"bar": "missed, with an error in a change of substrate of 0.80 eV, against a bar of 0.40 and 1.71 for predicting no change", "least_change_taken_as_resolved": "0.8 eV"}}, "failed": {"a barrier's change between two metals on one substrate": "an error of 0.44 eV, against a bar of 0.40 and 0.38 for predicting no change", "work of separation": "an error in a change of 1.04 J/m², against a bar of 0.45 and 0.54 for predicting no change"}}, "warnings": ["Co₂Si is taken to have no magnetic order, and so has no spin here, whether or not r²SCAN would give it a moment.", "Nothing tests how far the two crystals would react in time, or whether this interface could be grown. Other faces, endings or oxygen contents can give very different values."], "caution": "Some of these results are doubtful; see the notes after them.", "substrate": {"formula": "Si", "space_group": "Fd-3m", "lattice_lengths_A": [5.431, 5.431, 5.431], "face": "(111)", "cells_in_the_ending": 1, "outer_planes_before_relaxing": "Si, Si at 0.8 Å", "hse06_gap_eV": 1.12, "r2scan_rvv10_gap_without_spin_orbit_coupling_eV": 0.72, "spin_orbit_coupling_included": false}, "film": {"formula": "Co2Si", "space_group": "Pnma", "lattice_lengths_A": [4.798, 3.659, 6.982], "face": "(100)", "cells_in_the_ending": 1, "outer_planes_before_relaxing": "Co, Co at 0.4 Å, CoSi at 1.1 Å, CoSi at 1.7 Å", "on_the_relaxed_bare_face": "each element's outermost atom lies at a depth of 0.0 Å for Co and 0.6 Å for Si", "note": "The lattice lengths are the unstrained crystal's, and the bare levels the strained film's.", "bare_work_function_eV": 4.11}, "fit": "1 cell of Co₂Si(100) on 2 of Si(111), with [010] along [10-1], in 25.5 Å² and 64 atoms; the film is strained by +5.0% and −4.7% in the plane and +0.2% along its normal", "values": {"electron_barrier_eV": 0.6, "hole_barrier_eV": 0.51, "shortest_distance_across_A": 2.24}, "standard_errors": {}, "definitions": {"electron_barrier_eV": "The substrate's conduction edge less the Fermi level.", "hole_barrier_eV": "The Fermi level less the substrate's valence edge.", "shortest_distance_across_A": "The shortest distance between an atom of the substrate and one of the film."}, "search": ["the learned potential PET-MAD, with D3's dispersion, relaxed 48 placings of 3 pairs of endings, and has a work of separation of 5.79 J/m² for this one", "Si ends, before relaxing and in one cell of its face, in Si, Si at 0.8 Å", "Co₂Si ends, before relaxing and in one cell of its face, in Co, Co at 0.4 Å, CoSi at 1.1 Å, CoSi at 1.7 Å", "the far face of Si, away from the interface, is capped with hydrogen, which the count of atoms includes"], "bonding": "shortest distance across 2.24 Å (Co–Si, the film's atom first); contacts within 1.17 times their covalent radii and 0.7 Å of both atoms' shortest: Co–Si 86.1 per nm² at 2.24–2.54 Å", "structure": {"cell_A": [[3.84, 0.0, 0.0], [0.0, 6.652, 0.0], [0.0, 0.0, 50.4]], "symbols": "Si Si Si Si Si Si Si Si Si Si Si Si Si Si Si Si H Si Si Si Si Si Si Si Si Si Si Si Si Si Si Si Si H Co Si Si Co Co Co Co Si Si Co Co Co Co Si Si Co Co Co Co Si Si Co Co Co Co Si Si Co Co Co", "substrate_atoms": 34, "positions_from_the_learned_potential_A": [[0.01, 0.0, 8.65], [1.93, 1.11, 9.4], [1.93, 1.11, 11.75], [0.01, 2.22, 12.53], [3.84, 2.22, 14.88], [0.0, 0.0, 15.66], [0.0, 0.0, 18.01], [1.92, 1.11, 18.8], [1.92, 1.11, 21.15], [0.0, 2.22, 21.93], [0.0, 2.22, 24.29], [0.0, 0.0, 25.07], [3.84, 6.65, 27.42], [1.92, 1.11, 28.18], [1.9, 1.13, 30.53], [3.82, 2.22, 31.92], [0.01, 0.01, 7.15], [1.93, 3.33, 8.65], [0.01, 4.44, 9.4], [0.01, 4.44, 11.75], [1.93, 5.55, 12.53], [1.92, 5.54, 14.88], [1.92, 3.33, 15.66], [1.92, 3.33, 18.01], [3.84, 4.43, 18.8], [3.84, 4.43, 21.15], [1.92, 5.54, 21.93], [1.92, 5.54, 24.29], [1.92, 3.33, 25.07], [1.91, 3.33, 27.41], [3.83, 4.43, 28.19], [3.82, 4.41, 30.54], [1.9, 5.54, 31.9], [1.93, 3.33, 7.15], [1.91, 1.06, 43.25], [1.92, 3.28, 43.08], [3.83, 6.57, 42.79], [3.84, 4.33, 42.41], [3.83, 2.05, 41.98], [1.91, 5.63, 41.81], [1.91, 3.35, 40.85], [1.91, 1.09, 40.93], [3.83, 4.43, 40.23], [3.83, 0.01, 40.35], [3.83, 2.3, 39.55], [1.91, 5.29, 39.3], [1.91, 0.94, 38.62], [1.91, 3.16, 38.45], [3.83, 6.49, 38.01], [3.83, 4.26, 37.88], [3.83, 1.96, 37.16], [1.91, 5.65, 36.95], [1.9, 3.36, 36.07], [1.91, 1.11, 36.04], [3.82, 4.41, 35.51], [3.83, 6.62, 35.74], [3.82, 2.22, 34.52], [1.9, 5.53, 34.4], [1.9, 1.12, 32.94], [1.9, 3.29, 33.82], [3.82, 0.01, 33.64], [3.82, 4.41, 32.99], [3.82, 6.65, 31.48], [1.9, 3.33, 31.56]], "relaxed_positions_A": [[0.01, 0.0, 8.65], [1.93, 1.11, 9.4], [1.93, 1.11, 11.75], [0.01, 2.22, 12.53], [3.84, 2.22, 14.88], [0.0, 0.0, 15.66], [0.0, 0.0, 18.01], [1.92, 1.11, 18.8], [1.92, 1.11, 21.15], [0.0, 2.22, 21.93], [0.0, 2.22, 24.29], [0.0, 0.0, 25.07], [3.84, 6.65, 27.43], [1.92, 1.12, 28.2], [1.91, 1.14, 30.55], [3.83, 2.23, 31.93], [0.01, 0.01, 7.15], [1.93, 3.33, 8.65], [0.01, 4.44, 9.4], [0.01, 4.44, 11.75], [1.93, 5.55, 12.53], [1.92, 5.54, 14.88], [1.92, 3.33, 15.66], [1.92, 3.33, 18.01], [3.84, 4.43, 18.8], [3.84, 4.43, 21.15], [1.92, 5.54, 21.93], [1.92, 5.54, 24.29], [1.92, 3.33, 25.07], [1.92, 3.33, 27.43], [3.84, 4.44, 28.21], [3.83, 4.42, 30.56], [1.91, 5.54, 31.91], [1.93, 3.33, 7.15], [1.91, 1.04, 43.27], [1.91, 3.26, 43.11], [3.83, 6.55, 42.81], [3.83, 4.31, 42.44], [3.83, 2.03, 42.01], [1.91, 5.61, 41.84], [1.91, 3.33, 40.88], [1.91, 1.07, 40.96], [3.83, 4.41, 40.25], [3.83, -0.01, 40.38], [3.83, 2.28, 39.58], [1.91, 5.27, 39.32], [1.91, 0.92, 38.65], [1.91, 3.14, 38.48], [3.83, 6.47, 38.04], [3.83, 4.24, 37.91], [3.83, 1.95, 37.18], [1.91, 5.6, 36.95], [1.91, 3.33, 36.07], [1.91, 1.08, 36.11], [3.83, 4.4, 35.54], [3.83, 6.61, 35.73], [3.83, 2.23, 34.47], [1.91, 5.53, 34.37], [1.91, 1.13, 32.9], [1.91, 3.3, 33.81], [3.83, 0.03, 33.63], [3.83, 4.42, 32.96], [3.83, 6.65, 31.46], [1.91, 3.34, 31.55]], "largest_force_eV_per_A": 0.02}, "notes_on_the_results": {"warnings": ["Alone, the slab of Si has states deep in its gap, as a face that isn't fully reconstructed does. Its bare levels, the dipole and the work may therefore be far from a real surface's, and so may the line-up where the crystals hardly bond.", "The joined cell has rearranged, moving an atom of Co in Co₂Si by 2.4 Å, and another search could end elsewhere.", "Co₂Si relaxed to a volume 6% under that of the measured structure from which it started."]}, "run_times": ["structure search with the learned potential PET-MAD and D3 (64 atoms): 217 s on 16 vCPUs (Intel Xeon).", "r²SCAN+rVV10 potentials and edges of a bulk crystal in our DFT code (2 atoms): 5 s on 16 vCPUs (Intel Xeon).", "HSE06 band edges of a bulk crystal in our DFT code (2 atoms): 6 s on 16 vCPUs (Intel Xeon).", "r²SCAN+rVV10 relaxation of a slab in our DFT code, 3 runs (30 to 64 atoms): 27 to 129 s each on 16 vCPUs (AMD EPYC).", "r²SCAN+rVV10 single point of a slab in our DFT code, 3 runs (30 to 64 atoms): 32 to 114 s each on 16 vCPUs (AMD EPYC, Intel Xeon)."]}